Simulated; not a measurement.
{"material": "ScNi₂Ga on AlGaN₂(000-1)", "family": "contacts to nitride semiconductors", "design": {"semiconductor": "AlGaN2", "face": "(000-1)", "contact": "ScNi2Ga"}, "name": "ScNi₂Ga on AlGaN₂(000-1)", "semiconductor": "AlGaN2", "semiconductor_face": "(000-1)", "contact": "ScNi2Ga", "contact_structure": "relaxed from COD 1523490", "contact_space_group": "Fm-3m", "spin": "none, so any magnetic order is left out", "terminating_element": null, "segregated_element": null, "method": "Periodic cells of alternating semiconductor and contact, each with two interfaces and its own orientation of the contact, which takes the strain. The learned potential PET-MAD chose each cell's endings and arrangement. Our DFT code then relaxed all but the semiconductor's middle in r²SCAN (PAW, 480 eV). A barrier joins r²SCAN's Fermi level to the bulk's HSE06 band edges through the electrostatic potential in that middle, with spin–orbit coupling in the valence edge. It is the named face's, and the interface energy is the mean of that face's and the opposite one's. The interface energy is against the bulk semiconductor and the strained contact, whose strain energy is the learned potential's, at the chemical potentials given, which are in the middle of any range that is left free, and against the pure element for any added atoms. That with no reservoir has each cell at the potentials that favour it least, of those that the two crystals allow with the difference between the two mixed elements held as given. A relaxation has settled once its forces are under 0.12 eV/Å and the next step promises under 0.03 eV, or once they are under 0.35 eV/Å and two steps have gained under 0.03 eV.", "check_against_measurements": {"summary": "This method failed its comparison with measurements on such contacts. Against published electron barriers of 13 contacts on GaN and AlN, it was 1.16 eV off (root mean square), though studies of n-type and p-type layers differ by more than that among themselves. Within one study, the difference between two contacts was 1.00 eV off, which is worse than the 0.42 eV of predicting none. AlGaN₂, BN, most compounds and interface energies are unchecked. That comparison came before the search was made to favour stoichiometric faces, and a rerun of most of its cases was still worse than predicting none. The calculated gaps of GaN and AlN are 3.15 and 5.61 eV, against a measured 3.43 (Liu et al., MRS Proceedings) and 6.02 (Physical Review B 82, 075208, 2010). So these values are this method's, and aren't known to be a real contact's.", "properties": {}}, "notes": ["across this face the ordered alloy is a stack of pure planes, and each face is tried with only three of its four endings, so which parent compound's layer the contact meets, and a surplus of up to a plane, needn't be a preference", "on this polar face the barrier is rough, as the potential's slope in the semiconductor's middle is followed in a straight line to the face", "every interface is clean and at 0 K; the search lets the outer 3 to 4 Å of each crystal mix, which for a reactive metal can take up most or all of the contact, as that may be only 11 Å thick", "the search is short and can miss the lowest arrangement, and the barriers have no image lowering or band bending", "the k-mesh is shifted to leave out the zone's centre, so states at a band's very edge aren't sampled; a negative barrier means that the Fermi level lies in the band, and its size is rough", "VASP supplied the band edges' small steps from the k-mesh to the true extrema, and the spin–orbit shift", "the two mixed elements' chemical potentials differ as the energies of formation of AlN and GaN do, or as nearly as the contact allows", "in choosing the cells, any more or less N than a stoichiometric face has was priced at whichever end of the semiconductor's range of chemical potentials favours it least", "AlGaN₂ is an ordered crystal, which stands for the alloy with equal parts", "the search could add or remove outer atoms, so the element that meets the contact needn't be the one that usually ends this face"], "caution": "Some of these results are doubtful; see the notes after them.", "electron_barrier_eV": 0.8, "hole_barrier_eV": 3.39, "hse06_band_gap_eV": 4.18, "interface_energy_J_per_m2": 0.4, "interface_energy_with_no_reservoir_J_per_m2": 1.55, "values_are": "means over the cells", "cells_without_a_result": 0, "barrier_standard_error_eV": 0.27, "barrier_standard_error_is": "from the 0.27 eV by which such a contact's cells usually scatter", "chemical_potentials_against_the_elements_eV": {"Al": -2.6, "Ga": -0.65, "N": -0.65, "Sc": -0.82, "Ni": -0.41}, "cells": [{"contact_face": "(111)", "contact_strains_percent": [-1.7, -1.7], "area_angstrom2": 60.0, "formula": "Al32Ga45N63Ni32Sc21", "electron_barrier_eV": 0.8, "hole_barrier_eV": 3.39, "interface_energy_J_per_m2": 0.4, "rough_electron_barrier_at_the_opposite_face_eV": 1.95, "k_mesh": [4, 4, 1], "largest_force_eV_per_angstrom": 0.116, "relaxation_settled": true, "thickest_mixed_layer_angstrom": 1.8, "contact_atoms": 69, "contact_atoms_over_3.6_angstrom_from_the_semiconductors": 48, "structure_from_the_learned_potential": {"lattice_angstrom": [[6.291, 5.448, 0.0], [-7.864, 2.724, 0.0], [-2.854, 0.629, 39.19]], "species": ["Ni", "Ni", "Ga", "Ga", "Ga", "Ga", "Ni", "Ni", "Ni", "Ni", "Ni", "Ni", "Ga", "Sc", "Sc", "Sc", "Sc", "N", "N", "N", "N", "N", "N", "N", "Al", "Al", "Al", "Al", "Ga", "Ga", "Ga", "N", "Ga", "N", "N", "N", "N", "N", "N", "Ga", "Ga", "Ga", "Al", "Al", "Al", "Al", "Al", "Al", "Al", "N", "N", "N", "N", "N", "N", "N", "Ga", "Ga", "Ga", "Ga", "Ga", "Ga", "Ga", "N", "N", "N", "N", "N", "N", "N", "Al", "Al", "Al", "Al", "Al", "Al", "Al", "N", "N", "N", "N", "N", "N", "N", "Ga", "Ga", "Ga", "Ga", "Ga", "Ga", "Ga", "N", "N", "N", "N", "N", "N", "N", "Al", "Al", "Al", "Al", "Al", "Al", "Al", "N", "N", "N", "N", "N", "N", "N", "Ga", "Ga", "Ga", "Ga", "Ga", "Ga", "Ga", "N", "N", "N", "N", "N", "N", "N", "Al", "Al", "Al", "Al", "Al", "Al", "Al", "N", "N", "N", "N", "N", "N", "N", "Sc", "Sc", "Sc", "Sc", "Sc", "Ni", "Ni", "Ni", "Ni", "Ni", "Ni", "Ni", "Ga", "Ga", "Ga", "Ga", "Ni", "Sc", "Sc", "Sc", "Sc", "Ni", "Ni", "Ni", "Ni", "Ga", "Ga", "Ga", "Ga", "Ni", "Ni", "Ni", "Ni", "Sc", "Sc", "Sc", "Sc", "Ni", "Ni", "Ni", "Ni", "Ga", "Ga", "Ga", "Ga", "Ni", "Ni", "Ni", "Ni", "Sc", "Sc", "Sc", "Sc"], "cartesian_positions_angstrom": [[0.516, 6.149, -15.051], [-2.66, 3.424, -14.813], [-0.281, 3.879, -14.004], [-7.316, 2.484, -13.956], [-3.397, 1.148, -13.959], [-4.182, 5.233, -13.49], [1.295, 2.038, -13.506], [4.476, 4.794, -13.298], [-1.829, 5.703, -12.803], [-1.007, 1.566, -13.069], [2.032, 4.361, -13.133], [-4.921, 2.933, -12.969], [0.541, 6.174, -12.689], [-2.504, 3.327, -12.235], [1.549, 2.726, -10.906], [-1.547, 8.114, -10.922], [3.123, 5.505, -10.876], [-1.593, 6.329, -9.794], [-0.012, 3.681, -9.838], [-3.108, 3.616, -10.012], [-6.264, 3.62, -9.932], [3.201, 3.614, -9.974], [1.503, 6.388, -9.846], [-1.542, 0.924, -9.9], [-4.77, 2.7, -10.498], [-0.063, 5.454, -10.338], [-3.093, 5.512, -10.495], [-1.52, 2.705, -9.587], [-6.324, 3.634, -7.999], [3.133, 3.63, -8.018], [-1.575, 0.74, -7.922], [0.019, 5.479, -7.229], [1.592, 6.373, -7.921], [-4.75, 2.736, -7.276], [-3.163, 5.481, -7.269], [-1.577, 2.716, -7.491], [1.615, 2.698, -7.269], [0.022, -0.002, -7.24], [3.122, 5.413, -7.263], [-1.56, 6.362, -7.88], [-3.242, 3.696, -7.863], [0.129, 3.696, -7.85], [-4.727, 2.723, -5.368], [-3.152, 5.46, -5.364], [-1.572, 2.716, -5.429], [0.003, 5.456, -5.345], [0.01, 0.005, -5.353], [1.59, 2.712, -5.37], [3.139, 5.435, -5.365], [-6.286, 3.631, -4.802], [3.144, 3.628, -4.8], [-3.134, 3.626, -4.856], [-1.578, 6.357, -4.809], [-1.577, 0.916, -4.844], [-0.007, 3.618, -4.853], [1.577, 6.358, -4.809], [-6.291, 3.632, -2.846], [3.145, 3.632, -2.846], [-3.145, 3.632, -2.846], [-1.573, 6.356, -2.846], [-1.573, 0.908, -2.846], [0.0, 3.632, -2.846], [1.573, 6.356, -2.846], [-4.718, 2.724, -2.178], [-3.145, 5.448, -2.178], [-1.573, 2.724, -2.178], [0.0, 5.448, -2.178], [0.0, 0.0, -2.178], [1.573, 2.724, -2.178], [3.145, 5.448, -2.178], [-4.718, 2.724, -0.286], [-3.145, 5.448, -0.286], [-1.573, 2.724, -0.286], [0.0, 5.448, -0.286], [0.0, 0.0, -0.286], [1.573, 2.724, -0.286], [3.145, 5.448, -0.286], [-6.291, 3.632, 0.286], [3.145, 3.632, 0.286], [-3.145, 3.632, 0.286], [-1.573, 6.356, 0.286], [-1.573, 0.908, 0.286], [0.0, 3.632, 0.286], [1.573, 6.356, 0.286], [-6.291, 3.632, 2.252], [3.145, 3.632, 2.252], [-3.145, 3.632, 2.252], [-1.573, 6.356, 2.252], [-1.573, 0.908, 2.252], [0.0, 3.632, 2.252], [1.573, 6.356, 2.252], [-4.718, 2.724, 2.919], [-3.145, 5.448, 2.919], [-1.573, 2.724, 2.919], [0.0, 5.448, 2.919], [0.0, 0.0, 2.919], [1.573, 2.724, 2.919], [3.145, 5.448, 2.919], [-4.72, 2.727, 4.798], [-3.144, 5.451, 4.797], [-1.572, 2.725, 4.8], [0.005, 5.45, 4.798], [0.001, -0.004, 4.798], [1.576, 2.723, 4.797], [3.144, 5.448, 4.797], [-6.296, 3.631, 5.405], [3.146, 3.632, 5.406], [-3.15, 3.636, 5.389], [-1.569, 6.351, 5.405], [-1.574, 0.902, 5.389], [0.006, 3.634, 5.389], [1.575, 6.361, 5.405], [-1.579, 0.893, 7.321], [-3.157, 3.647, 7.321], [0.017, 3.636, 7.321], [3.145, 3.634, 7.347], [-6.311, 3.631, 7.346], [1.58, 6.375, 7.346], [-1.561, 6.342, 7.346], [-1.573, 2.725, 7.96], [-4.726, 2.752, 8.045], [-1.593, 8.154, 8.046], [0.026, 5.442, 8.046], [1.572, 2.72, 8.05], [3.14, 5.453, 8.05], [-3.141, 5.452, 8.05], [-1.572, 2.727, 9.787], [-4.74, 2.824, 9.906], [-1.644, 8.105, 9.906], [3.143, 5.425, 9.915], [1.599, 2.735, 9.914], [-3.165, 5.467, 9.914], [0.098, 5.422, 9.907], [3.146, 3.634, 10.563], [-1.591, 0.961, 10.581], [-3.092, 3.626, 10.581], [-0.034, 3.592, 10.582], [-6.391, 3.6, 10.605], [1.594, 6.462, 10.605], [-1.494, 6.288, 10.607], [0.064, 1.871, 12.1], [-3.129, 1.733, 12.104], [-1.652, 4.57, 12.102], [0.002, 7.266, 12.286], [3.146, 3.629, 12.79], [1.59, 5.467, 13.803], [-5.532, 4.088, 13.814], [-2.353, 6.776, 13.824], [-1.575, 2.717, 13.863], [-4.007, 2.301, 14.312], [0.003, 0.822, 14.299], [-0.717, 5.029, 14.306], [-3.175, 4.569, 14.655], [0.836, 3.18, 14.651], [3.919, 5.849, 14.651], [-0.008, 7.258, 14.977], [3.15, 3.628, 15.634], [-1.568, 2.72, 16.325], [-5.535, 4.022, 16.366], [1.543, 5.503, 16.351], [-2.292, 6.795, 16.384], [0.004, 7.255, 17.512], [3.924, 5.853, 17.38], [-3.174, 4.551, 17.409], [0.834, 3.192, 17.348], [-0.793, 4.994, 18.244], [3.16, 3.621, 18.21], [-3.932, 2.261, 18.235], [-0.001, 0.884, 18.23], [-1.57, 2.712, 18.816], [-5.504, 4.075, 18.977], [1.574, 5.44, 18.955], [-2.353, 6.798, 19.057], [3.927, 5.924, 19.952], [0.03, 7.26, 20.038], [0.771, 3.164, 19.9], [-3.14, 4.492, 19.986], [-0.777, 4.984, 21.017], [3.149, 3.614, 20.902], [-3.929, 2.255, 21.112], [0.007, 0.893, 20.958], [-1.583, 2.721, 21.677], [-5.482, 4.065, 21.776], [1.581, 5.438, 21.681], [-2.355, 6.781, 21.699], [3.975, 5.834, 22.511], [-0.04, 7.287, 22.658], [0.814, 3.144, 22.339], [-3.166, 4.574, 22.621], [2.987, 3.706, 23.618], [-0.637, 4.822, 23.614], [-0.07, 1.076, 23.582], [-3.844, 2.15, 23.637]]}, "structure_relaxed_in_r2scan": {"lattice_angstrom": [[6.291, 5.448, 0.0], [-7.864, 2.724, 0.0], [-2.472, 0.422, 39.229]], "species": ["Ni", "Ni", "Ga", "Ga", "Ga", "Ga", "Ni", "Ni", "Ni", "Ni", "Ni", "Ni", "Ga", "Sc", "Sc", "Sc", "Sc", "N", "N", "N", "N", "N", "N", "N", "Al", "Al", "Al", "Al", "Ga", "Ga", "Ga", "N", "Ga", "N", "N", "N", "N", "N", "N", "Ga", "Ga", "Ga", "Al", "Al", "Al", "Al", "Al", "Al", "Al", "N", "N", "N", "N", "N", "N", "N", "Ga", "Ga", "Ga", "Ga", "Ga", "Ga", "Ga", "N", "N", "N", "N", "N", "N", "N", "Al", "Al", "Al", "Al", "Al", "Al", "Al", "N", "N", "N", "N", "N", "N", "N", "Ga", "Ga", "Ga", "Ga", "Ga", "Ga", "Ga", "N", "N", "N", "N", "N", "N", "N", "Al", "Al", "Al", "Al", "Al", "Al", "Al", "N", "N", "N", "N", "N", "N", "N", "Ga", "Ga", "Ga", "Ga", "Ga", "Ga", "Ga", "N", "N", "N", "N", "N", "N", "N", "Al", "Al", "Al", "Al", "Al", "Al", "Al", "N", "N", "N", "N", "N", "N", "N", "Sc", "Sc", "Sc", "Sc", "Sc", "Ni", "Ni", "Ni", "Ni", "Ni", "Ni", "Ni", "Ga", "Ga", "Ga", "Ga", "Ni", "Sc", "Sc", "Sc", "Sc", "Ni", "Ni", "Ni", "Ni", "Ga", "Ga", "Ga", "Ga", "Ni", "Ni", "Ni", "Ni", "Sc", "Sc", "Sc", "Sc", "Ni", "Ni", "Ni", "Ni", "Ga", "Ga", "Ga", "Ga", "Ni", "Ni", "Ni", "Ni", "Sc", "Sc", "Sc", "Sc"], "cartesian_positions_angstrom": [[0.142, 6.332, -15.039], [-2.923, 3.552, -15.012], [-0.635, 4.102, -14.013], [-7.649, 2.62, -13.926], [-3.789, 1.312, -14.016], [-4.542, 5.485, -13.607], [0.938, 2.231, -13.581], [4.142, 5.036, -13.411], [-2.191, 5.895, -12.936], [-1.259, 1.747, -12.775], [1.666, 4.537, -13.118], [-5.403, 3.165, -12.923], [0.226, 6.349, -12.657], [-2.964, 3.511, -12.476], [1.572, 2.722, -10.9], [-1.567, 8.118, -10.853], [3.115, 5.527, -10.853], [-1.578, 6.303, -9.788], [-0.01, 3.668, -9.852], [-3.123, 3.599, -10.142], [-6.29, 3.632, -9.88], [3.206, 3.623, -9.964], [1.516, 6.396, -9.817], [-1.554, 0.895, -9.828], [-4.832, 2.695, -10.493], [-0.024, 5.453, -10.319], [-3.089, 5.519, -10.504], [-1.441, 2.633, -10.391], [-6.311, 3.643, -7.961], [3.133, 3.636, -8.012], [-1.57, 0.869, -7.924], [0.006, 5.45, -7.246], [1.591, 6.36, -7.902], [-4.707, 2.748, -7.292], [-3.164, 5.434, -7.298], [-1.579, 2.721, -7.304], [1.585, 2.726, -7.271], [0.01, 0.011, -7.231], [3.147, 5.425, -7.257], [-1.574, 6.374, -7.882], [-3.142, 3.634, -7.978], [0.02, 3.633, -7.913], [-4.714, 2.733, -5.392], [-3.156, 5.444, -5.395], [-1.578, 2.726, -5.396], [-0.0, 5.447, -5.368], [0.002, 0.006, -5.361], [1.579, 2.724, -5.386], [3.146, 5.441, -5.377], [-6.284, 3.633, -4.798], [3.146, 3.63, -4.798], [-3.144, 3.633, -4.806], [-1.582, 6.353, -4.803], [-1.576, 0.915, -4.801], [-0.002, 3.626, -4.805], [1.574, 6.363, -4.804], [-6.291, 3.632, -2.846], [3.145, 3.632, -2.846], [-3.145, 3.632, -2.846], [-1.573, 6.356, -2.846], [-1.573, 0.908, -2.846], [0.0, 3.632, -2.846], [1.573, 6.356, -2.846], [-4.718, 2.724, -2.178], [-3.145, 5.448, -2.178], [-1.573, 2.724, -2.178], [0.0, 5.448, -2.178], [0.0, 0.0, -2.178], [1.573, 2.724, -2.178], [3.145, 5.448, -2.178], [-4.718, 2.724, -0.286], [-3.145, 5.448, -0.286], [-1.573, 2.724, -0.286], [0.0, 5.448, -0.286], [0.0, 0.0, -0.286], [1.573, 2.724, -0.286], [3.145, 5.448, -0.286], [-6.291, 3.632, 0.286], [3.145, 3.632, 0.286], [-3.145, 3.632, 0.286], [-1.573, 6.356, 0.286], [-1.573, 0.908, 0.286], [0.0, 3.632, 0.286], [1.573, 6.356, 0.286], [-6.291, 3.632, 2.252], [3.145, 3.632, 2.252], [-3.145, 3.632, 2.252], [-1.573, 6.356, 2.252], [-1.573, 0.908, 2.252], [0.0, 3.632, 2.252], [1.573, 6.356, 2.252], [-4.718, 2.724, 2.919], [-3.145, 5.448, 2.919], [-1.573, 2.724, 2.919], [0.0, 5.448, 2.919], [0.0, 0.0, 2.919], [1.573, 2.724, 2.919], [3.145, 5.448, 2.919], [-4.722, 2.728, 4.808], [-3.144, 5.451, 4.807], [-1.574, 2.724, 4.809], [0.004, 5.449, 4.808], [-0.002, -0.004, 4.808], [1.574, 2.724, 4.807], [3.142, 5.448, 4.807], [-6.298, 3.634, 5.393], [3.146, 3.632, 5.394], [-3.149, 3.637, 5.382], [-1.569, 6.352, 5.394], [-1.576, 0.903, 5.383], [0.003, 3.632, 5.383], [1.575, 6.362, 5.394], [-1.584, 0.896, 7.334], [-3.154, 3.648, 7.333], [0.014, 3.631, 7.334], [3.144, 3.634, 7.354], [-6.311, 3.631, 7.353], [1.578, 6.375, 7.354], [-1.562, 6.343, 7.354], [-1.575, 2.725, 7.955], [-4.725, 2.752, 8.015], [-1.594, 8.157, 8.015], [0.023, 5.44, 8.014], [1.575, 2.719, 8.027], [3.136, 5.451, 8.028], [-3.142, 5.454, 8.027], [-1.576, 2.725, 9.815], [-4.74, 2.814, 9.902], [-1.642, 8.113, 9.902], [3.136, 5.43, 9.922], [1.591, 2.73, 9.92], [-3.161, 5.465, 9.92], [0.084, 5.422, 9.9], [3.144, 3.634, 10.533], [-1.596, 0.949, 10.535], [-3.104, 3.633, 10.535], [-0.027, 3.596, 10.53], [-6.39, 3.595, 10.554], [1.583, 6.462, 10.549], [-1.491, 6.294, 10.549], [0.066, 1.879, 12.138], [-3.13, 1.731, 12.141], [-1.656, 4.571, 12.141], [-0.008, 7.259, 12.275], [3.143, 3.627, 12.773], [1.574, 5.468, 13.756], [-5.537, 4.087, 13.799], [-2.358, 6.772, 13.812], [-1.596, 2.719, 13.83], [-4.019, 2.286, 14.393], [-0.016, 0.838, 14.374], [-0.736, 5.021, 14.393], [-3.2, 4.567, 14.647], [0.844, 3.189, 14.631], [3.911, 5.834, 14.639], [-0.033, 7.269, 14.954], [3.145, 3.624, 15.59], [-1.576, 2.721, 16.272], [-5.55, 4.014, 16.368], [1.526, 5.518, 16.315], [-2.296, 6.785, 16.395], [-0.004, 7.253, 17.545], [3.91, 5.852, 17.384], [-3.184, 4.533, 17.45], [0.803, 3.2, 17.327], [-0.802, 4.992, 18.251], [3.159, 3.616, 18.191], [-3.934, 2.262, 18.227], [-0.002, 0.879, 18.241], [-1.564, 2.7, 18.719], [-5.506, 4.075, 19.01], [1.577, 5.433, 18.906], [-2.338, 6.797, 19.084], [3.913, 5.958, 19.946], [0.058, 7.242, 20.082], [0.739, 3.176, 19.871], [-3.111, 4.453, 20.012], [-0.76, 4.977, 21.088], [3.15, 3.617, 20.83], [-3.912, 2.249, 21.278], [0.011, 0.884, 20.976], [-1.566, 2.707, 21.69], [-5.48, 4.074, 21.724], [1.598, 5.434, 21.689], [-2.336, 6.762, 21.746], [4.018, 5.825, 22.496], [0.009, 7.308, 22.695], [0.822, 3.139, 22.327], [-3.158, 4.529, 22.645], [3.006, 3.706, 23.586], [-0.615, 4.792, 23.656], [-0.055, 1.098, 23.653], [-3.762, 2.066, 23.79]]}}], "notes_on_the_results": {"notes": ["in its cell the two crystals have mixed, so the interface isn't abrupt: the barrier there is that of the mixed layer found, and not of the contact's own crystal and face, and the interface energy includes the heat of that reaction, as far as this thin cell and short search let it go", "the search could add or remove atoms at the chemical potentials given, as if from a reservoir, and the interface energy includes what that gained; had the two crystals been their only source, with pure elements left over or the alloy's proportions shifted, the same cells would give 1.55 J/m², or less if those elements reacted in turn"]}, "run_times": ["structure search with the learned potential PET-MAD, 2 runs (193 atoms): 826 to 827 s each on 16 vCPUs (AMD EPYC).", "r²SCAN relaxation in our DFT code (193 atoms): 531 s on 16 vCPUs (Intel Xeon).", "r²SCAN single point in our DFT code (193 atoms): 3,335 s on 16 vCPUs (Intel Xeon)."]}